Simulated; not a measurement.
{"formula": "C13H21Cl2FN2Pd", "space_group": "P-1", "property": "relaxed structure and formation energy", "method": {"name": "r²SCAN+rVV10", "program": "dft", "known_error": "On molecular and organic crystals with hydrogen in our tests, none with a Hubbard U, it put 14 formation energies 0.1 eV per atom below their measured enthalpies, and made volumes 5% too small, on average. Its competing phases and elements may have used any of our builds. Put on one zero, their energies agreed within 0.13 meV per atom in nine of ten, but about one magnetic run in fifty ended in another state."}, "notes": ["The hull is built from a list of measured and predicted phases of these elements, in the same method. Most of those were relaxed by a learned potential and then loosely by DFT, which in a few left the potential's cell as it was.", "In our tests the cohesive energies of 22 transition metals missed by 0.4 eV per atom on average, and a compound carries its elements' errors in proportion.", "The formation energy leaves out zero-point energy, which matters with so much hydrogen.", "The cohesive energy is relative to free atoms, and not to free molecules.", "An organic compound can lie far above the hull and still keep, since its bonds change only over high barriers.", "The groups are judged by their atoms' distances, and leave out bonds to metals.", "A label such as N1 counts that element's sites, in the structure's order.", "The formation energy is relative to N₂ molecules, H₂ molecules, fcc Pd (ferromagnetic in r²SCAN+rVV10, unlike the real metal; the moments lower that metal by about 10 meV per Pd atom), graphite, Cl₂ molecules and F₂ molecules.", "Our list of phases has no other structure of this formula, so none was compared.", "In a crystal of molecules, the gap in r²SCAN+rVV10 was typically 35 to 45% narrower than by G₀W₀ in our tests."], "values": {"formation_energy_eV_per_atom": -0.169, "energy_above_hull_meV_per_atom": 225, "cohesive_energy_eV_per_atom": 4.34, "band_gap_eV": 3.48, "gap_is_direct": false, "least_direct_gap_eV": 3.51, "density_g_per_cm3": 1.78, "volume_Å3_per_atom": 9.36, "magnetic_order": "none", "covalent_groups_of_non_metals_per_formula_unit": {"C12H19N2": 1, "CH2Cl2": 1}, "dimensions_of_bonding": 0, "is_polar": false, "nearest_neighbours_Å": {"H–C": 1.08, "C–C": 1.39, "N–C": 1.47, "C–Cl": 1.78, "H–F": 1.89, "Pd–C": 1.9}, "neighbours": {"N1 and N2": "3 C at 1.47 to 1.51 Å and 1 Pd at 2.10 to 2.11 Å", "H1, H2, H3, H4, H5, H6, H7, H8, H9, H10, H11, H12, H13, H14, H15, H16, H17, H18, H19, H20 and H21": "1 C at 1.08 to 1.10 Å", "Pd": "1 C at 1.90 Å, 2 N at 2.10 and 2.11 Å and 1 F at 2.10 Å [PdCN₂F square, uneven bonds, angles 82 to 100°]", "C1 and C8": "2 H at 1.09 to 1.10 Å (107 to 108° apart), 1 C at 1.50 Å and 1 N at 1.51 Å (C–C–N 109°)", "C2, C3, C10 and C11": "3 H at 1.09 to 1.10 Å and 1 N at 1.47 to 1.48 Å", "C4": "2 H at 1.09 Å (115° apart) and 2 Cl at 1.78 and 1.79 Å (Cl–C–Cl 111°)", "C5 and C13": "3 C at 1.39 to 1.50 Å", "C6, C9 and C12": "1 H at 1.08 to 1.09 Å and 2 C at 1.39 to 1.40 Å (C–C–C 120 to 121°)", "C7": "2 C at 1.39 Å (122° apart) and 1 Pd at 1.90 Å", "Cl1 and Cl2": "1 C at 1.78 to 1.79 Å", "F": "1 H at 1.89 Å (bonded to another atom) and 1 Pd at 2.10 Å"}, "lowest_mixture_of_other_formulas": [{"formula": "CH4", "space_group": "I-43m", "share_of_atoms": 0.383, "formation_energy_eV_per_atom": -0.258, "structure_is_from": "the Materials Project"}, {"formula": "C", "share_of_atoms": 0.248}, {"formula": "NH4Cl", "space_group": "P-43m", "share_of_atoms": 0.225, "formation_energy_eV_per_atom": -0.706, "structure_is_from": "the Materials Project"}, {"formula": "NH4(HF)3F", "space_group": "R3c", "share_of_atoms": 0.075, "formation_energy_eV_per_atom": -1.365, "structure_is_from": "the Materials Project"}, {"formula": "(NH4)2PdCl4", "space_group": "P422", "share_of_atoms": 0.047, "formation_energy_eV_per_atom": -0.715, "structure_is_from": "our own calculations"}, {"formula": "Pd", "share_of_atoms": 0.022}], "energy_above_that_mixture_meV_per_atom": 225}, "structure": {"cell": {"a": 8.334, "b": 9.377, "c": 11.414, "alpha": 105.78, "beta": 95.47, "gamma": 115.79}, "sites": [["N", "2i", 0.013, 0.3681, 0.2748], ["N", "2i", 0.4786, 0.0629, 0.2877], ["H", "2i", 0.0127, 0.4145, 0.7048], ["H", "2i", 0.0329, 0.8049, 0.9034], ["H", "2i", 0.0597, 0.1754, 0.5536], ["H", "2i", 0.087, 0.5362, 0.1707], ["H", "2i", 0.0843, 0.1745, 0.2241], ["H", "2i", 0.1238, 0.556, 0.4553], ["H", "2i", 0.1761, 0.387, 0.436], ["H", "2i", 0.1997, 0.0758, 0.5842], ["H", "2i", 0.2036, 0.3453, 0.1706], ["H", "2i", 0.1942, 0.4705, 0.9882], ["H", "2i", 0.2342, -0.0037, 0.1572], ["H", "2i", 0.289, 0.5459, 0.3704], ["H", "2i", 0.2649, 0.1298, 0.9672], ["H", "2i", 0.2877, 0.1095, 0.3794], ["H", "2i", 0.2916, 0.8513, 0.3282], ["H", "2i", 0.3671, 0.9018, 0.0987], ["H", "2i", 0.4551, 0.8215, 0.2471], ["H", "2i", 0.462, 0.2879, 0.3547], ["H", "2i", 0.4725, 0.052, 0.5912], ["H", "2i", 0.4743, 0.363, 0.9065], ["H", "2i", 0.4818, 0.7849, 0.5279], ["Pd", "2i", 0.2398, 0.7944, 0.6985], ["C", "2i", 0.0224, 0.5186, 0.783], ["C", "2i", 0.0709, 0.2642, 0.1857], ["C", "2i", 0.1596, 0.4706, 0.3917], ["C", "2i", 0.1656, 0.1769, 0.6192], ["C", "2i", 0.2127, 0.6156, 0.8672], ["C", "2i", 0.2828, 0.5761, 0.9622], ["C", "2i", 0.3325, 0.7493, 0.8347], ["C", "2i", 0.375, 0.0197, 0.1566], ["C", "2i", 0.4101, 0.1995, 0.0146], ["C", "2i", 0.4332, 0.1761, 0.3792], ["C", "2i", 0.4338, 0.91, 0.3194], ["C", "2i", 0.4706, 0.6692, 0.0209], ["C", "2i", 0.4796, 0.1585, 0.1088], ["Cl", "2i", 0.0775, 0.1482, 0.7527], ["Cl", "2i", 0.3668, 0.3772, 0.662], ["F", "2i", 0.1474, 0.8337, 0.5385]], "relaxed_in": "r²SCAN+rVV10", "before_relaxation": {"source": "a measured one from the Crystallography Open Database", "space_group": "P-1", "cell": {"a": 8.441, "b": 9.545, "c": 11.569, "alpha": 105.31, "beta": 95.63, "gamma": 116.01}, "sites": [["N", "2i", 0.0106, 0.3662, 0.2754], ["N", "2i", 0.4818, 0.0663, 0.2869], ["H", "2i", 0.007, 0.4226, 0.7179], ["H", "2i", 0.0243, 0.7975, 0.891], ["H", "2i", 0.065, 0.1693, 0.5618], ["H", "2i", 0.0687, 0.5162, 0.1681], ["H", "2i", 0.078, 0.1829, 0.2228], ["H", "2i", 0.1252, 0.5425, 0.4466], ["H", "2i", 0.1722, 0.3944, 0.4314], ["H", "2i", 0.1854, 0.0844, 0.5878], ["H", "2i", 0.1847, 0.3339, 0.1756], ["H", "2i", 0.1999, 0.4896, 0.9853], ["H", "2i", 0.2561, 0.0111, 0.1575], ["H", "2i", 0.2715, 0.5329, 0.3713], ["H", "2i", 0.2896, 0.1425, 0.9767], ["H", "2i", 0.3046, 0.115, 0.3745], ["H", "2i", 0.307, 0.8614, 0.3203], ["H", "2i", 0.3652, 0.918, 0.1026], ["H", "2i", 0.4551, 0.8361, 0.2541], ["H", "2i", 0.4585, 0.2741, 0.3546], ["H", "2i", 0.4878, 0.0576, 0.6018], ["H", "2i", 0.4884, 0.3586, 0.9171], ["H", "2i", 0.4927, 0.7906, 0.54], ["Pd", "2i", 0.2397, 0.793, 0.6983], ["C", "2i", 0.0213, 0.5216, 0.783], ["C", "2i", 0.0671, 0.2626, 0.1883], ["C", "2i", 0.1573, 0.4676, 0.391], ["C", "2i", 0.1598, 0.1762, 0.6241], ["C", "2i", 0.2112, 0.6162, 0.8658], ["C", "2i", 0.2792, 0.5772, 0.9604], ["C", "2i", 0.3306, 0.747, 0.8331], ["C", "2i", 0.3789, 0.0239, 0.1571], ["C", "2i", 0.4158, 0.2024, 0.0164], ["C", "2i", 0.434, 0.1755, 0.3767], ["C", "2i", 0.435, 0.9136, 0.3175], ["C", "2i", 0.4653, 0.6681, 0.0186], ["C", "2i", 0.4837, 0.1619, 0.1102], ["Cl", "2i", 0.0791, 0.1553, 0.7587], ["Cl", "2i", 0.3616, 0.3699, 0.6623], ["F", "2i", 0.1461, 0.8361, 0.5436]]}}, "measured": ["Measured at 85 K: a = 8.441 Å, b = 9.545 Å, c = 11.569 Å, α = 105.31°, β = 95.63° and γ = 116.01° (Ball et al., Dalton transactions, 2010; COD 7024299). The relaxed volume is 4.3% smaller. In the measured cell, the relaxed fractional coordinates put every atom but H within 0.08 Å of its measured place, and every H within 0.20 Å. A measured place of H is often rough, above all where it was found with X-rays, which hardly see H and put it too near the atom that it is bonded to."], "notes_on_the_results": {"notes": ["DFT reaches this structure both by itself and after a learned potential has taken the relaxation's first steps. No distortion of lower symmetry was looked for, except any that an order of spins or orbitals brings, so the crystal may be unstable against one.", "The strongest bonds, judged by their lengths, form separate PdC₁₂N₂H₁₉F and CH₂Cl₂ groups, and the shortest contact between those is H–F at 1.89 Å. Between atoms other than H it is C–F at 2.97 Å.", "No moments survive from a start with parallel spins.", "The band gap is indirect, from Γ to a point near k = (0.1, −0.39, 0.33). At their nearest, the two edges' k-points lie 0.28 Å⁻¹ apart. The least direct gap lies at Γ. Here k is in the reciprocal axes of the conventional cell."]}, "run_times": {"relaxation_and_ground_state": ["The learned potential PET-MAD, first guess at the structure, which DFT may not use (80 atoms): 42 s on 4 vCPUs (AMD EPYC).", "r²SCAN+rVV10 single point, 2 runs (80 atoms, spin-polarised): 15 s (18 k-points) and 17 s (12 k-points) on 16 vCPUs (AMD EPYC).", "r²SCAN+rVV10 relaxation, 3 runs (80 atoms): from 26 s (12 k-points, 11 steps) to 27 s (8 k-points, 9 steps) on 16 vCPUs, summing to 79 s.", "r²SCAN+rVV10 single point with band energies, 3 runs (80 atoms, 18 k-points): from 12 s (bands at 15 k-points) to 32 s (bands at 95 k-points) on 16 vCPUs (AMD EPYC), summing to 59 s.", "Together these used 48 vCPU-minutes."]}}